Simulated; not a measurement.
{"formula": "BaPt4Ga2", "space_group": "P4_2/mnm", "property": "electric field gradients and quadrupole couplings", "method": {"name": "r²SCAN", "program": "dft", "known_error": "These runs use's own PAW data, which differ from the ground state's."}, "notes": ["The gradients are for atoms at rest. Vzz is the tensor's principal value of largest size. A coupling is the size of eQVzz/h, for the isotope's tabulated quadrupole moment Q (Stone, IAEA, INDC(NDS)-0833, 2021).", "Spin–orbit coupling is left out, which can move the gradients at and beside Pt. In our tests it moved some heavy elements' by next to nothing, and Bi's in Bi₂Se₃ by over half.", "We haven't compared a gradient at Pt with measurement, so the known error doesn't cover it."], "caution": "Some of these results are doubtful; see the notes after them.", "structure": {"cell": {"a": 8.001, "c": 4.023}, "sites": [["Ba", "2a", 0, 0, 0], ["Pt", "8i", 0.1582, 0.5853, 0], ["Ga", "4f", 0.2727, 0.2727, 0]], "relaxed_in": "r²SCAN", "starting_structure": "a guess, made by putting other elements into a known structure and scaling its cell"}, "values": {"sites": {"Ba": {"Vzz_1e21_V_per_m2": 4.42, "asymmetry": 0.77, "isotope": "137Ba", "quadrupole_coupling_size_MHz": 25.2, "highest_NQR_line_MHz": 13.8}, "Pt": {"Vzz_1e21_V_per_m2": -11.8, "asymmetry": 0.63, "Vzz_axis": "at right angles to c"}, "Ga": {"Vzz_1e21_V_per_m2": 10.7, "asymmetry": 0.29, "isotope": "69Ga", "quadrupole_coupling_size_MHz": 44.1, "highest_NQR_line_MHz": 22.3}}}, "ground_state": {"method": "r²SCAN", "program": "dft", "energy_above_hull_meV_per_atom": 96, "magnetic_order": "none"}, "notes_on_the_results": {"notes": ["By Löwdin's projections in the DFT code, Pt's d orbitals hold 9.02 electrons, and dxy + dx²−y² − (dxz + dyz)/2 − dz² is +0.05, with z along the axis of Vzz. These counts move charge from anions to cations, so they compare only between sites with like neighbours, and to about 0.03 electron. A positive imbalance makes Vzz more positive, but uneven p orbitals, which aren't counted, often outweigh it.", "The gradient at Pt is what is left of large parts that cancel.", "At Ba and Ga, a coarser mesh of k-points may change the gradient by up to a quarter, or by 0.04 × 10²¹ V/m² where it is small."]}, "run_times": {"this_property": ["r²SCAN single point with electric field gradients (14 atoms, 704 k-points): 1.7 min on 4 vCPUs (Intel Xeon).", "r²SCAN single point with electric field gradients on a coarser k-mesh as a check (14 atoms, 350 k-points): 61 s on 4 vCPUs (Intel Xeon).", "r²SCAN single point (14 atoms, 350 k-points): 75 s on 4 vCPUs (Intel Xeon).", "Together these used 16 vCPU-minutes."]}}